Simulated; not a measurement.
{"formula": "Al2AsP", "space_group": "P-4m2", "property": "point defect", "of": {"defect": "interstitial H"}, "method": {"name": "HSE06 supercell at one k-point, with the atoms held where r²SCAN left them after a search in PBEsol, and corrected for its size", "program": "VASP 6.6.1, with our DFT code for the band gap and the permittivities, and pydefect 0.10.1 for the correction", "known_error": "Hydrogen's levels were 0.09 eV from measured ones on average in eight semiconductors."}, "notes": ["Charges from +1 to −1 were calculated, in a supercell of 48 atoms whose images lie 10.4 Å apart. There, at one mean-value k-point, away from Γ, VASP relaxed eleven defect structures with PBEsol, and then, with r²SCAN, the best at each charge that the defect held. A relaxation stops, often at its first step in the second functional, once it is predicted to gain under 4 meV more in the first or 8 meV in the second, and that gain is counted. One that runs out of steps may have up to 50 meV left. The size correction (after Kumagai and Oba) uses a static permittivity of 9.8 to 9.9 by axis.", "Only its likeliest places were calculated, so a lower one may have been missed. Only the nearest neighbours are listed, so longer bonds may be left out.", "The remaining notes are on the crystal's structure and ground state.", "The gap in r²SCAN is typically 20 to 30% too narrow, by our tests."], "caution": "Some of these results are doubtful; see the notes after them.", "structure": {"cell": {"a": 3.943, "c": 5.578}, "sites": [["Al", "2g", 0, 0.5, 0.2581], ["As", "1a", 0, 0, 0], ["P", "1c", 0.5, 0.5, 0.5]], "relaxed_in": "r²SCAN", "starting_structure": "a calculated one, made by putting other elements into a structure from the Materials Project or the Crystallography Open Database and relaxing it with the learned potential PET-OMat"}, "values": {"host_band_gap_eV": 1.92, "stable_charges": [1, -1], "transition_levels": [{"charges": "+1/-1", "above_valence_band_eV": 1.2, "below_conduction_band_eV": 0.72}]}, "ground_state": {"method": "r²SCAN", "program": "our DFT code", "energy_above_hull_meV_per_atom": 7, "magnetic_order": "none"}, "notes_on_the_results": {"notes": ["VASP then ran HSE06 on four of the defect's structures and on the perfect cell, with the atoms held. Those are the states that were stable in r²SCAN or might become so, and the hybrid hasn't tested any other charge. The valence-band top is the perfect cell's highest level, moved by r²SCAN's step from its k-point to the true top, and the gap of 1.9 eV is HSE06's by our DFT code.", "As the Fermi level rises through the gap, the defect's charge goes from +1 to −1. (+1/−1) lies 1.20 eV above the valence-band top and 0.72 eV below the conduction-band bottom. It takes more than one electron at once (negative U), and there the charge 0 lies 0.68 eV higher by a hydrogen-like estimate.", "Counting from the valence-band top, the study from r²SCAN's energies, in the same gap, has (+1/−1) at 1.17 eV.", "At a charge of +1, it has 1 P at 1.44 Å. At a charge of −1, it has 4 Al at 2.13 to 2.20 Å.", "Another form of this crystal is 3 meV per atom lower, so this one may be unstable to a distortion that this supercell can't hold."]}, "run_times": {"this_property": ["Our DFT code, r²SCAN single point (4 atoms, 96 k-points): 5 s on 4 vCPUs (AMD EPYC).", "Our DFT code, HSE06 single point (4 atoms, 108 k-points): 10 s on 16 vCPUs (AMD EPYC).", "Our DFT code, r²SCAN single point with band energies (4 atoms, 216 k-points, bands at 4 k-points): 6 s on 4 vCPUs (AMD EPYC).", "Our DFT code, r²SCAN DFPT Γ-point phonons, permittivity and Born charges with their ground state (4 atoms, 245 k-points, 700-point k-mesh for the density and further k-points of its own for the field's response): 57 s on 4 vCPUs (AMD EPYC).", "pydefect, finite-size charge corrections, 16 runs: 2 to 3 s each on 4 vCPUs (AMD EPYC), summing to 33 s.", "Its runs, timed or not, include those on the perfect crystal, and the semilocal search for the defect's structures."]}}